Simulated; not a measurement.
{"formula": "MgFeSi2O6", "space_group": "C2/c", "property": "magnetic ground state among collinear orders", "method": {"name": "r²SCAN+U (U = 2.5 eV on Fe)", "program": "dft", "known_error": "On oxides and halides with a U in our tests, it told rightly whether a magnet has a net moment or is an antiferromagnet in 158 of 184, missed measured ordered moments by 0.3 μB on average, and gave an order to 10 of 11 that really have none. Its competing phases and elements may have used one too. Put on one zero, their energies agreed within 0.13 meV per atom in nine of ten, but about one magnetic run in fifty ended in another state."}, "notes": ["The moments are spins alone, and a site's is that within a sphere whose radius is about 0.4 of its atom's shortest bond.", "A label such as O2 counts that element's sites, in the structure's order.", "In our tests on oxides, the gap in r²SCAN with a U missed measured ones by 0.5 eV on average, and was about as often too wide as too narrow."], "caution": "Some of these results are doubtful; see the notes after them.", "structure": {"cell": {"a": 10.073, "b": 8.881, "c": 5.358, "beta": 112.02}, "sites": [["Mg", "4e", 0, 0.2385, 0.25], ["Fe", "4e", 0, 0.5969, 0.25], ["Si", "8f", 0.2063, 0.0883, 0.6959], ["O", "8f", 0.1184, 0.2418, 0.6494], ["O", "8f", 0.121, 0.404, 0.1765], ["O", "8f", 0.1523, 0.0288, 0.3779]], "relaxed_in": "r²SCAN+U (U = 2.5 eV on Fe)", "starting_structure": "a calculated one from the Alexandria database"}, "values": {"magnetic_order": "antiferromagnetic", "kind_of_order_is_decided_in_this_method": true, "net_moment_μB_per_formula_unit": 0.0, "site_moments_μB": {"Fe": [3.46, -3.46], "O2": [0.04, -0.04]}, "list_of_orders": [{"order": "the ground state's order (spins opposed in none of the Fe–Fe pairs at 3.18 Å and all at 5.46 Å)", "energy_meV_per_magnetic_atom": -0.9}, {"order": "spins opposed in none of the Fe–Fe pairs at 3.18 Å and half at 5.46 Å", "energy_meV_per_magnetic_atom": -0.5}, {"order": "parallel spins", "energy_meV_per_magnetic_atom": 0}, {"order": "spins opposed in 1/4 of the Fe–Fe pairs at 3.18 Å and half at 5.46 Å", "energy_meV_per_magnetic_atom": 1.2}, {"order": "spins opposed in all of the Fe–Fe pairs at 3.18 Å and none at 5.46 Å", "energy_meV_per_magnetic_atom": 6.5}]}, "ground_state": {"method": "r²SCAN+U", "program": "dft", "energy_above_hull_meV_per_atom": 32}, "notes_on_the_results": {"notes": ["By their coarse meshes of k-points, the list's energies can be several meV off.", "The crystal lies 32 meV per atom above another structure of this formula, one from the Materials Project in space group Pbca.", "Spins are parallel out to 5.36 Å, and opposed in all of the Fe–Fe pairs at 5.46 Å and in all at 6.71 Å. The spins form alternating (100) layers, 4.7 Å apart.", "This is the lowest state found from 12 collinear starts. The list's distances and energies, per Fe, are from rougher runs with fewer k-points, on the structure relaxed from parallel spins. With the full k-points, and relaxed only where that promised a gain, this state lies 0.9 meV per Fe below parallel spins. Relaxing this order promised next to no gain, so its structure is the one to which the parallel start relaxed. The list leaves out further states, from +2.8 up.", "The electrons with a U may settle in several states, and this is the lowest that a search found in this cell."]}}